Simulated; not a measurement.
{"material": "I4/mmm MoSi₂(001) on I-4 Ni₃P(110)", "family": "joints between two conductors", "design": {"substrate": "Ni3P", "film": "MoSi2", "fit": 1}, "method": "One abrupt interface between two stoichiometric slabs in vacuum, at 0 K, with the film strained to the substrate. Indices are on the axes of each space group's standard setting. Each crystal was relaxed beforehand in r²SCAN+rVV10 in VASP. The learned potential PET-MAD ranked its faces and endings, and with D3 chose the arrangement, and but for magnetic metals and some other magnets set the film's thinning and inner displacements and each slab's far face, which DFT holds as they are. r²SCAN+rVV10 in our DFT code (PAW, 480 eV, dipole correction) relaxed up to 6 Å on each side of the interface, and the same atoms of each slab alone, for up to three pairs of endings. The values are those of the pair with the highest work of separation less the cost of its two cuts, which is the potential's less what the bare slabs gain in DFT.", "check_against_measurements": {"summary": "The works were compared with published values for 30 pairs. The 6 pairs of solid elements, whose values rest on estimated surface energies, were 0.27 J/m² off (root mean square), but the 24 of a metal on a carbide, nitride or boride, mostly measured as liquid drops and then raised by 28% (the median by which the solid metals' calculated surface energies exceed their liquids' measured surface tensions), were 1.3 J/m² too high on average, and their differences hardly beat predicting none (1.15 against 1.26 J/m²). The work functions of 41 faces, nearly all of elements, were 0.31 eV off, and 0.11 eV too low on average. Works between other compounds, and the distance, are unchecked. About a fifth of the library was added after this comparison: most of its magnets, ordered alloys and semimetals, every crystal of over 24 atoms, and those with Pr, Nd or a noble gas.", "properties": {"work of separation": {"bar": "missed, with an error in a change of 1.18 J/m², against a bar of 0.45 and 1.44 for predicting no change", "least_change_taken_as_resolved": "1.45 J/m²"}, "contact potential": {"bar": "missed, with an error in a change of 0.41 eV, against a bar of 0.30 and 0.82 for predicting no change", "least_change_taken_as_resolved": "0.45 eV"}}}, "warnings": ["Nothing tests how far the two crystals would react in time, or whether this interface could be grown. Other faces, endings or oxygen contents can give very different values."], "substrate": {"formula": "Ni3P", "space_group": "I-4", "lattice_lengths_A": [8.844, 8.844, 4.317], "face": "(110)", "cells_in_the_ending": 1, "outer_planes_before_relaxing": "Ni₂, NiP at 0.4 Å, P at 1.0 Å, Ni at 1.3 Å", "on_the_relaxed_bare_face": "each element's outermost atom lies at a depth of 0.0 Å for Ni and 0.1 Å for P", "bare_work_function_eV": 4.89}, "film": {"formula": "MoSi2", "space_group": "I4/mmm", "lattice_lengths_A": [3.198, 3.198, 7.817], "face": "(001)", "cells_in_the_ending": 1, "outer_planes_before_relaxing": "Si, Mo at 1.3 Å, Si at 2.6 Å", "on_the_relaxed_bare_face": "each element's outermost atom lies at a depth of 0.0 Å for Si and 1.2 Å for Mo", "note": "The lattice lengths are the unstrained crystal's, and the bare levels the strained film's.", "bare_work_function_eV": 4.63}, "fit": "8 cells of MoSi₂(001) on 3 of Ni₃P(110), with [1-10] along [1-13], in 81.0 Å² and 168 atoms; the film is strained by +1.2% and −2.2% in the plane and +0.5% along its normal", "values": {"work_of_separation_J_per_m2": 3.1, "shortest_distance_across_A": 2.18, "contact_potential_eV": -0.26}, "standard_errors": {}, "definitions": {"work_of_separation_J_per_m2": "The energy to part the interface into two relaxed slabs, with the film still strained.", "shortest_distance_across_A": "The shortest distance between an atom of the substrate and one of the film.", "contact_potential_eV": "The film's work function less the substrate's, on the bare faces that join."}, "search": ["the learned potential PET-MAD, with D3's dispersion, relaxed 32 placings, and has a work of separation of 3.28 J/m² for this one", "Ni₃P ends, before relaxing and in one cell of its face, in Ni₂, NiP at 0.4 Å, P at 1.0 Å, Ni at 1.3 Å", "MoSi₂ ends, before relaxing and in one cell of its face, in Si, Mo at 1.3 Å, Si at 2.6 Å"], "other_endings": [], "bonding": "shortest distance across 2.18 Å (Si–Ni, the film's atom first); contacts within 1.17 times their covalent radii and 0.7 Å of both atoms' shortest: Si–Ni 23.5 per nm² at 2.18–2.74 Å, Si–P 2.5 per nm² at 2.36–2.54 Å, Mo–Ni 4.9 per nm² at 2.86–2.92 Å", "structure": {"cell_A": [[6.475, 6.254, 0.0], [-6.475, 6.254, 0.0], [0.0, 0.0, 36.0]], "symbols": "Ni Ni P Ni P Ni Ni Ni Ni Ni Ni P Ni P Ni Ni Ni Ni P Ni P Ni Ni Ni Ni Ni Ni P Ni P Ni Ni Ni Ni P Ni P Ni Ni Ni Ni Ni Ni P Ni P Ni Ni Ni Ni P Ni P Ni Ni Ni Ni Ni Ni P Ni P Ni Ni Ni Ni P Ni P Ni Ni Ni Ni Ni Ni P Ni P Ni Ni Ni Ni P Ni P Ni Ni Ni Ni Ni Ni P Ni P Ni Ni Si Mo Si Si Mo Si Si Mo Si Si Mo Si Si Mo Si Si Mo Si Si Mo Si Si Mo Si Si Mo Si Si Mo Si Si Mo Si Si Mo Si Si Mo Si Si Mo Si Si Mo Si Si Mo Si Si Mo Si Si Mo Si Si Mo Si Si Mo Si Si Mo Si Si Mo Si Si Mo Si Si Mo Si", "substrate_atoms": 96, "positions_from_the_learned_potential_A": [[-5.28, 5.36, 6.58], [2.18, 9.21, 6.62], [-3.13, 4.74, 6.75], [1.1, 6.92, 6.86], [-1.04, 7.45, 7.17], [0.1, 9.29, 7.65], [0.01, 11.84, 8.65], [-4.33, 4.32, 8.71], [2.15, 8.19, 9.01], [-0.01, 6.96, 9.14], [0.04, 9.59, 10.04], [-3.32, 5.22, 10.37], [-5.48, 5.62, 10.95], [-1.0, 7.9, 10.9], [2.14, 9.71, 11.27], [1.18, 7.3, 11.32], [-3.12, 5.21, 12.61], [-0.01, 9.08, 12.64], [1.16, 10.88, 13.01], [-1.17, 6.93, 12.98], [1.01, 7.31, 13.58], [2.19, 9.18, 13.9], [-4.3, 5.61, 14.71], [-0.03, 10.6, 14.91], [-0.06, 8.26, 15.21], [2.18, 6.96, 15.4], [2.2, 9.67, 16.26], [-5.43, 5.28, 16.57], [-3.29, 5.74, 17.03], [1.07, 8.01, 17.03], [0.02, 9.92, 17.65], [-1.07, 7.3, 17.6], [3.35, 5.36, 6.58], [-2.14, 9.21, 6.62], [-0.97, 10.99, 6.75], [-3.21, 6.92, 6.86], [1.12, 1.2, 7.17], [2.26, 3.03, 7.65], [2.17, 5.59, 8.65], [4.3, 4.32, 8.71], [-2.17, 8.19, 9.01], [-4.33, 6.96, 9.14], [2.2, 3.34, 10.04], [5.31, 5.22, 10.37], [3.16, 5.62, 10.95], [1.16, 1.64, 10.9], [-2.18, 9.71, 11.27], [-3.14, 7.3, 11.32], [-1.0, 11.48, 12.64], [2.13, 2.82, 12.64], [3.32, 4.63, 13.03], [-5.53, 6.93, 13.01], [-3.33, 7.32, 13.57], [-2.12, 9.19, 13.91], [4.32, 5.59, 14.83], [2.11, 4.31, 14.88], [-4.42, 8.21, 15.25], [-2.1, 7.01, 15.32], [-2.1, 9.68, 16.28], [3.09, 5.19, 16.61], [5.12, 5.77, 17.62], [-3.2, 7.95, 17.02], [2.1, 3.47, 17.67], [-5.41, 7.24, 17.67], [-0.96, 5.36, 6.58], [0.02, 2.96, 6.62], [1.19, 4.74, 6.75], [5.42, 6.92, 6.86], [3.28, 7.45, 7.17], [-2.06, 3.03, 7.65], [-2.15, 5.59, 8.65], [-0.02, 4.32, 8.71], [-0.01, 1.93, 9.01], [4.3, 6.96, 9.14], [-2.12, 3.34, 10.04], [0.99, 5.22, 10.37], [-1.16, 5.62, 10.95], [3.32, 7.9, 10.9], [-0.02, 3.45, 11.27], [-0.98, 1.04, 11.32], [1.19, 5.22, 12.61], [-2.17, 2.82, 12.63], [-0.99, 4.62, 13.01], [3.15, 6.92, 13.01], [5.31, 7.31, 13.6], [0.02, 2.93, 13.95], [0.02, 5.59, 14.75], [-2.19, 4.35, 14.88], [4.23, 8.26, 15.22], [-0.05, 0.66, 15.47], [0.03, 3.35, 16.36], [-1.13, 5.25, 16.58], [0.96, 5.77, 17.21], [-1.18, 1.64, 17.06], [-2.15, 3.54, 17.57], [3.12, 7.27, 17.74], [-3.12, 8.62, 29.42], [1.73, 3.93, 28.17], [-3.12, 8.62, 26.92], [-1.5, 7.06, 25.61], [-3.12, 8.62, 24.33], [1.73, 3.93, 23.04], [-3.12, 8.64, 21.76], [1.76, 3.95, 20.49], [-3.08, 8.64, 19.27], [0.12, 11.75, 29.42], [4.97, 7.06, 28.17], [0.11, 11.75, 26.92], [1.73, 10.19, 25.61], [0.11, 11.75, 24.33], [4.98, 7.07, 23.03], [0.09, 11.8, 21.74], [4.97, 7.06, 20.44], [0.26, 11.76, 19.19], [-3.12, 5.5, 29.42], [-4.74, 7.06, 28.17], [-3.12, 5.5, 26.92], [-1.5, 3.93, 25.61], [-3.12, 5.5, 24.33], [-4.75, 7.07, 23.04], [-3.15, 5.5, 21.75], [-4.74, 7.07, 20.48], [-3.15, 5.37, 19.19], [0.12, 5.5, 29.42], [-1.51, 7.06, 28.17], [0.11, 5.5, 26.92], [1.73, 3.93, 25.61], [0.11, 5.5, 24.33], [-1.51, 7.05, 23.05], [0.13, 5.5, 21.76], [-1.53, 7.04, 20.5], [0.06, 5.53, 19.23], [0.12, 8.62, 29.42], [-1.51, 10.19, 28.17], [0.11, 8.62, 26.92], [1.73, 7.06, 25.61], [0.11, 8.62, 24.33], [-1.5, 10.2, 23.04], [0.1, 8.6, 21.79], [-1.47, 10.2, 20.47], [0.08, 8.49, 19.32], [3.35, 8.62, 29.42], [1.73, 10.19, 28.17], [3.35, 8.62, 26.92], [4.97, 7.06, 25.61], [3.35, 8.62, 24.33], [1.73, 10.19, 23.06], [3.37, 8.61, 21.76], [1.67, 10.18, 20.56], [3.26, 8.82, 19.29], [0.12, 2.37, 29.42], [-1.51, 3.93, 28.17], [0.11, 2.37, 26.92], [-4.74, 7.06, 25.61], [0.11, 2.37, 24.33], [-1.5, 3.93, 23.04], [0.11, 2.35, 21.69], [-1.49, 3.94, 20.48], [0.18, 2.64, 19.01], [3.35, 5.5, 29.42], [1.73, 7.06, 28.17], [3.35, 5.5, 26.92], [-1.5, 10.19, 25.61], [3.35, 5.5, 24.33], [1.74, 7.05, 23.04], [3.39, 5.5, 21.73], [1.77, 7.05, 20.49], [3.31, 5.39, 19.15]], "relaxed_positions_A": [[-5.28, 5.36, 6.58], [2.18, 9.21, 6.62], [-3.13, 4.74, 6.75], [1.1, 6.92, 6.86], [-1.04, 7.45, 7.17], [0.1, 9.29, 7.65], [0.01, 11.84, 8.65], [-4.33, 4.32, 8.71], [2.15, 8.19, 9.01], [-0.01, 6.96, 9.14], [0.04, 9.59, 10.04], [-3.32, 5.22, 10.37], [-5.48, 5.62, 10.95], [-1.0, 7.9, 10.9], [2.14, 9.71, 11.27], [1.18, 7.3, 11.32], [-3.12, 5.21, 12.61], [-0.01, 9.08, 12.66], [1.16, 10.89, 13.01], [-1.17, 6.93, 13.0], [1.01, 7.32, 13.6], [2.19, 9.19, 13.91], [-4.3, 5.61, 14.72], [-0.03, 10.6, 14.91], [-0.04, 8.27, 15.26], [2.18, 6.95, 15.43], [2.22, 9.66, 16.29], [-5.43, 5.28, 16.57], [-3.29, 5.72, 17.04], [1.09, 7.98, 17.08], [0.07, 9.93, 17.71], [-1.05, 7.23, 17.65], [3.35, 5.36, 6.58], [-2.14, 9.21, 6.62], [-0.97, 10.99, 6.75], [-3.21, 6.92, 6.86], [1.12, 1.2, 7.17], [2.26, 3.03, 7.65], [2.17, 5.59, 8.65], [4.3, 4.32, 8.71], [-2.17, 8.19, 9.01], [-4.33, 6.96, 9.14], [2.2, 3.34, 10.04], [5.31, 5.22, 10.37], [3.16, 5.62, 10.95], [1.16, 1.64, 10.9], [-2.18, 9.71, 11.27], [-3.14, 7.3, 11.32], [-1.0, 11.48, 12.65], [2.14, 2.82, 12.67], [3.32, 4.63, 13.04], [-5.52, 6.93, 13.02], [-3.31, 7.33, 13.59], [-2.11, 9.2, 13.94], [4.31, 5.58, 14.82], [2.1, 4.29, 14.9], [-4.41, 8.19, 15.28], [-2.08, 7.02, 15.36], [-2.08, 9.67, 16.34], [3.11, 5.18, 16.62], [5.12, 5.73, 17.65], [-3.18, 7.92, 17.06], [2.1, 3.44, 17.7], [-5.47, 7.23, 17.71], [-0.96, 5.36, 6.58], [0.02, 2.96, 6.62], [1.19, 4.74, 6.75], [5.42, 6.92, 6.86], [3.28, 7.45, 7.17], [-2.06, 3.03, 7.65], [-2.15, 5.59, 8.65], [-0.02, 4.32, 8.71], [-0.01, 1.93, 9.01], [4.3, 6.96, 9.14], [-2.12, 3.34, 10.04], [0.99, 5.22, 10.37], [-1.16, 5.62, 10.95], [3.32, 7.9, 10.9], [-0.02, 3.45, 11.27], [-0.98, 1.04, 11.32], [1.19, 5.21, 12.63], [-2.17, 2.82, 12.65], [-0.99, 4.63, 13.02], [3.14, 6.92, 13.02], [5.31, 7.31, 13.61], [0.03, 2.93, 13.95], [0.02, 5.59, 14.76], [-2.19, 4.34, 14.89], [4.22, 8.25, 15.23], [-0.04, 0.67, 15.46], [0.02, 3.31, 16.37], [-1.12, 5.23, 16.57], [0.98, 5.71, 17.25], [-1.2, 1.6, 17.06], [-2.11, 3.54, 17.66], [3.13, 7.24, 17.76], [-3.11, 8.64, 29.49], [1.74, 3.95, 28.24], [-3.11, 8.64, 26.98], [-1.5, 7.08, 25.68], [-3.11, 8.64, 24.4], [1.74, 3.95, 23.1], [-3.11, 8.66, 21.79], [1.77, 3.97, 20.5], [-3.05, 8.65, 19.3], [0.12, 11.77, 29.49], [4.98, 7.08, 28.24], [0.12, 11.77, 26.98], [1.74, 10.21, 25.68], [0.12, 11.77, 24.4], [4.99, 7.09, 23.08], [0.1, 11.83, 21.77], [4.98, 7.09, 20.44], [0.26, 11.77, 19.24], [-3.11, 5.51, 29.49], [-4.73, 7.08, 28.24], [-3.11, 5.52, 26.98], [-1.5, 3.95, 25.68], [-3.11, 5.52, 24.4], [-4.73, 7.09, 23.09], [-3.16, 5.52, 21.78], [-4.72, 7.08, 20.49], [-3.12, 5.4, 19.21], [0.12, 5.51, 29.49], [-1.5, 7.08, 28.24], [0.12, 5.52, 26.98], [1.74, 3.95, 25.68], [0.12, 5.52, 24.4], [-1.5, 7.07, 23.11], [0.14, 5.5, 21.78], [-1.52, 7.07, 20.52], [0.02, 5.55, 19.26], [0.12, 8.64, 29.49], [-1.5, 10.21, 28.24], [0.12, 8.64, 26.98], [1.74, 7.08, 25.68], [0.12, 8.64, 24.4], [-1.49, 10.21, 23.1], [0.11, 8.62, 21.82], [-1.46, 10.22, 20.48], [0.09, 8.51, 19.35], [3.36, 8.64, 29.49], [1.74, 10.21, 28.24], [3.36, 8.64, 26.98], [4.98, 7.08, 25.68], [3.36, 8.64, 24.4], [1.74, 10.21, 23.11], [3.37, 8.62, 21.79], [1.68, 10.19, 20.58], [3.25, 8.8, 19.33], [0.12, 2.39, 29.49], [-1.5, 3.95, 28.24], [0.12, 2.39, 26.98], [-4.73, 7.08, 25.68], [0.12, 2.39, 24.4], [-1.49, 3.95, 23.1], [0.12, 2.37, 21.71], [-1.49, 3.94, 20.49], [0.11, 2.79, 18.91], [3.36, 5.51, 29.49], [1.74, 7.08, 28.24], [3.36, 5.52, 26.98], [-1.5, 10.21, 25.68], [3.36, 5.52, 24.4], [1.74, 7.07, 23.1], [3.41, 5.52, 21.75], [1.77, 7.06, 20.5], [3.33, 5.39, 19.17]], "largest_force_eV_per_A": 0.036}, "run_times": ["structure search with the learned potential PET-MAD and D3 (168 atoms): 301 s on 16 vCPUs (AMD EPYC).", "r²SCAN+rVV10 relaxation of a slab in our DFT code, 3 runs (72 to 168 atoms): 79 to 406 s each on 16 vCPUs (Intel Xeon).", "r²SCAN+rVV10 single point of a slab in our DFT code, 3 runs (72 to 168 atoms): 41 to 417 s each on 16 vCPUs (AMD EPYC, Intel Xeon)."]}